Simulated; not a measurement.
{"formula": "Cs3OCl", "space_group": "Pnma", "property": "Seebeck coefficient against doping and temperature", "of": {"carriers": "holes"}, "method": {"name": "Boltzmann equation at a constant relaxation time, on r²SCAN's bands with spin–orbit coupling and without rVV10", "program": "The DFT code and BoltzTraP2 26.3.1", "known_error": "In our only tests with gaps over 1 eV in r²SCAN, on three oxides and TiCoSb, whose gaps reach 2.2 eV, it fell short of all 14 measured coefficients, typically by a third. Our checks add no k-points between the lines that a note describes, so a value can occasionally be off by several times what they show, above all where many bands cross near an edge, as in a supercell."}, "notes": ["Each mass is that of one parabolic band with as many holes and the same conductivity or Seebeck coefficient.", "While one sign of carrier conducts, the coefficient depends on how the relaxation time changes with energy, and not on its length. The second set of values has scattering in proportion to the density of states, which in doped crystals missed measurements by more, nearly always falling short, and sometimes had the wrong sign.", "Doping only moves the Fermi level in the static crystal's bands, which is crude at 10²¹ per cm³. Phonon drag and polarons are left out, and whether the crystal can be so doped or so heated isn't calculated.", "The remaining notes are on the crystal's structure and ground state.", "The gap in r²SCAN+rVV10 is typically 20 to 30% too narrow, by our tests."], "caution": "Some of these results are doubtful; see the notes after them.", "structure": {"cell": {"a": 9.389, "b": 4.379, "c": 16.178}, "sites": [["Cs", "4c", 0.0301, 0.25, 0.1006], ["Cs", "4c", 0.1714, 0.25, 0.5007], ["Cs", "4c", 0.2875, 0.25, 0.7894], ["O", "4c", 0.1639, 0.25, 0.9377], ["Cl", "4c", 0.4237, 0.25, 0.1708]], "relaxed_in": "r²SCAN+rVV10", "starting_structure": "a measured one from the Crystallography Open Database"}, "values": {"net_doping_per_cm3": [1e+18, 1e+19, 1e+20, 1e+21], "seebeck_coefficient_microvolt_per_K": {"300 K": [789, 590, 392, 190], "600 K": [841, 642, 444, 246], "900 K": [877, 678, 480, 282]}, "seebeck_coefficient_with_scattering_by_density_of_states_microvolt_per_K": {"300 K": [794, 595, 397, 200], "600 K": [848, 649, 451, 252], "900 K": [881, 683, 484, 286]}, "seebeck_coefficient_by_axis_microvolt_per_K": {"a": {"300 K": [788, 589, 391, 195], "600 K": [845, 646, 448, 250], "900 K": [878, 680, 481, 283]}, "b": {"300 K": [790, 591, 393, 190], "600 K": [843, 645, 446, 248], "900 K": [879, 681, 483, 285]}, "c": {"300 K": [780, 581, 382, 180], "600 K": [810, 612, 413, 211], "900 K": [null, null, null, null]}}, "conductivity_over_relaxation_time_1e18_per_ohm_m_s": {"300 K": [0.0026, 0.026, 0.26, 2.5], "600 K": [0.0018, 0.018, 0.18, 1.7], "900 K": [0.0015, 0.015, 0.15, 1.4]}, "conductivity_over_relaxation_time_by_axis_1e18_per_ohm_m_s": {"a": {"300 K": [0.00035, 0.0035, 0.034, 0.32], "600 K": [0.00025, 0.0025, 0.025, 0.24], "900 K": [0.00021, 0.0021, 0.021, 0.2]}, "b": {"300 K": [0.0068, 0.068, 0.68, 6.4], "600 K": [0.0048, 0.048, 0.48, 4.6], "900 K": [0.004, 0.04, 0.4, 3.9]}, "c": {"300 K": [0.00068, 0.0068, 0.068, 0.63], "600 K": [0.00041, 0.0041, 0.041, 0.38], "900 K": [null, null, null, null]}}, "fermi_level_below_the_valence_band_top_eV": {"300 K": [-0.19, -0.13, -0.07, -0.01], "600 K": [-0.42, -0.3, -0.18, -0.06], "900 K": [-0.67, -0.49, -0.31, -0.13]}, "conductivity_mass_in_electron_masses": {"300 K": [11, 11, 11, 12], "600 K": [15, 15, 15, 16], "900 K": [19, 19, 19, 20]}, "seebeck_mass_in_electron_masses": {"300 K": [9.9, 9.8, 9.8, 8.8], "600 K": [7.4, 7.4, 7.3, 7.1], "900 K": [6.5, 6.5, 6.5, 6.3]}, "highest_power_factor_over_relaxation_time_1e10_W_per_m_K2_s": {"300 K": 8.8, "600 K": 10, "900 K": 11}, "doping_at_that_power_factor_per_cm3": {"300 K": 1e+21, "600 K": 1e+21, "900 K": 1e+21}, "seebeck_coefficient_at_that_power_factor_microvolt_per_K": {"300 K": 193, "600 K": 246, "900 K": 282}, "gap_of_these_bands_eV": 2.39}, "ground_state": {"method": "r²SCAN+rVV10", "program": "dft", "energy_above_hull_meV_per_atom": 0, "magnetic_order": "none"}, "notes_on_the_results": {"notes": ["The holes are so heavy that they may hop rather than move in bands, which the calculation assumes.", "The bands have a gap of 2.39 eV, against a gap of 2.40 eV without spin–orbit coupling.", "The sums count the calculated bands' states within 1.2 eV of the band edges, with BoltzTraP2's limit on the Fermi function's argument (fd._FD_XMAX) set to 60. For the second set, our script finds the mean squared velocity at each energy in bins of 0.005 meV, on up to eight randomly shifted k-meshes.", "BoltzTraP2 interpolated the bands from 369 k-points that symmetry leaves distinct, and misses further points near the edges by about 1 meV. The crystal's lattice planes lie up to 16.2 Å apart, so each k-point near a band edge was put on a line of 16 across the zone, at right angles to those planes. As a check, the sums were repeated with lines of half as many, and with a Fourier series that is smoother from one line to the next, each time with other random shifts. That changes the given tables of Seebeck coefficients and conductivities by 5% or less, with a coefficient's size taken as at least 86 μV/K and at most 500. Any that it changes by over 5%, or doesn't give, is null, as is an axis's coefficient wherever its conductivity is. So is any mass or power factor that rests on one, or itself changes by over 10%, or whose best doping isn't settled.", "The values without an axis are for grains of all orientations side by side. It can conduct under 5% as well along a as it does at best, so the coefficient there is of little use.", "The highest power factor is sought among the dopings of 10¹⁷ to 10²¹ per cm³ that give the coefficient the carriers' own sign, and leave the Fermi level within 0.5 eV of the gap. At 600 and 900 K it is still rising at one of those limits.", "The remaining notes are on the crystal's structure and ground state.", "Learned potentials relaxed some other structures of this formula and put them higher, and DFT didn't calculate them, so one may still be lower."]}, "run_times": {"this_property": ["r²SCAN single point (20 atoms, 16 k-points): 17 s on 4 vCPUs (AMD EPYC).", "r²SCAN single point (20 atoms, 72 k-points): 11 s on 16 vCPUs (AMD EPYC).", "r²SCAN single point with band energies, 2 runs (20 atoms, 16 k-points): 9 s (bands at 15 k-points) and 15 s (bands at 46 k-points) on 16 vCPUs (AMD EPYC).", "r²SCAN+SOC single point with band energies, 3 runs (20 atoms, 16 k-points): from 28 s (bands at 22 k-points) to 1.8 min (bands at 73 k-points) on 16 vCPUs, summing to 2.8 min.", "r²SCAN+SOC single point with band energies, 2 runs (20 atoms, 16 k-points, bands at 144 k-points): 2.7 to 4.7 min each on 16 vCPUs (Intel Xeon).", "BoltzTraP2, band interpolation and Boltzmann transport, 3 runs (20 atoms, 20 bands): from 10 s (200 irreducible k-points) to 16 s (369 irreducible k-points) on 4 vCPUs (AMD EPYC), summing to 42 s.", "Together these used 2.9 vCPU-hours."]}}